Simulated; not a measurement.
{"formula": "HgIn4Te2Se", "space_group": "P2/m", "property": "surface energy and work function", "of": {"face": "(0 0 1)", "termination": "half a plane of HgTe, with 2 In at 1.80 Å beneath it as cut"}, "method": {"name": "r²SCAN+rVV10 on a slab", "program": "dft", "known_error": "In our r²SCAN tests, work functions were 0.2 eV too low on average and up to 0.7 (37 faces of 16 crystals), and five elements' mean surface energies within 21% of measurement; compounds' are untested."}, "notes": ["The surface stress is rough: in our test on one face of a metal, it went from 0.8 to 1.9 N/m with the mesh and the thickness.", "The cut leaves half of one plane on each side, and a face that ends in a whole plane can have very different values.", "The cut breaks 9.7 Hg–In (2.93 to 2.96 Å) and 9.7 In–Te (3.11 to 3.13 Å) bonds per nm², for the two new faces together.", "The slab is bare and stoichiometric. A learned potential (PET-OMat) chose its cut and starting positions, from which r²SCAN+rVV10 relaxed it, with its middle held. A reconstruction may have been missed, and no other thickness was tried.", "The values leave out spin–orbit coupling."], "caution": "Some of these results are doubtful; see the notes after them.", "values": {"surface_energy_J_per_m2": 0.55, "work_function_eV": 4.32, "tensile_surface_stress_averaged_over_directions_N_per_m": 0.1, "outer_atoms_move_out_from_slab_middle_A": {"Hg": -0.1, "Te": 0.04}}, "structure": {"cell": {"a": 7.195, "b": 4.292, "c": 7.59, "beta": 109.32}, "sites": [["Hg", "1a", 0, 0, 0], ["In", "2m", 0.2293, 0, 0.745], ["In", "2n", 0.2278, 0.5, 0.2477], ["Te", "1e", 0.5, 0.5, 0], ["Te", "1g", 0.5, 0, 0.5], ["Se", "1f", 0, 0.5, 0.5]], "relaxed_in": "r²SCAN+rVV10", "starting_structure": "a calculated one from the Alexandria database", "slab": {"atoms": 32, "thickness_A": 14.3, "surface_cell": {"a": 7.2, "b": 8.58, "gamma": 90.0}}}, "ground_state": {"method": "r²SCAN+rVV10", "program": "dft", "energy_above_hull_meV_per_atom": 48, "magnetic_order": "none"}, "notes_on_the_results": {"notes": ["Relaxing moves In atoms by up to 1.3 Å, so the values are of a face that has rearranged, and may no longer end as it was cut.", "Another cut of this face gives 0.5 J/m², as the mean of its two sides.", "Another cut of this face gives 0.53 J/m², as the mean of its two sides."]}, "run_times": {"this_property": ["The learned potential PET-OMat, first guess at the structure, which DFT may not use (8 atoms): 12 s on 4 vCPUs (AMD EPYC).", "The learned potential PET-OMat, screening and relaxations of candidate slabs, 3 runs (at most 112 atoms): from 54 s (1 face) to 7.3 min (13 faces) on 16 vCPUs (AMD EPYC), summing to 9.2 min.", "r²SCAN+rVV10 relaxation in a fixed cell, 6 runs (cell with vacuum): from 63 s (24 atoms, 45 k-points, 6 steps) to 4.5 min (32 atoms, 30 k-points, 11 steps) on 16 vCPUs, summing to 14 min.", "r²SCAN+rVV10 relaxation in a fixed cell (16 atoms, 45 k-points, cell with vacuum, 6 steps): 4.3 min on 4 vCPUs (Intel Xeon Platinum 8124M).", "r²SCAN+rVV10 single point, 4 runs: from 40 s (8 atoms, 1,040 k-points) to 3.7 min (24 atoms, 91 k-points, cell with vacuum) on 4 vCPUs, summing to 6.8 min.", "r²SCAN+rVV10 single point, 8 runs: from 40 s (16 atoms, 560 k-points) to 3.0 min (48 atoms, 52 k-points, cell with vacuum) on 16 vCPUs, summing to 9.9 min.", "r²SCAN+rVV10 single point (32 atoms, 56 k-points, cell with vacuum): 5 s on one H100 GPU.", "Together these used 9.6 vCPU-hours and 5 s of an H100.", "These runs were for 7 cuts of its faces together."]}}